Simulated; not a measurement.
{"formula": "PdTe", "space_group": "Imm2", "property": "band gap", "method": {"name": "HSE06, without phonons or spin–orbit coupling", "program": "dft", "known_error": "In our tests HSE06 closed several narrow gaps, of up to 0.3 eV, and an optical one of 0.75 eV. A zero can also be false where the real crystal has a lower symmetry."}, "notes": ["The calculation keeps the crystal's symmetry, so it could miss a gap that needs orbitals or charges to order, or atoms to pair."], "structure": {"cell": {"a": 3.932, "b": 12.016, "c": 5.947}, "sites": [["Pd", "2a", 0, 0, 0], ["Pd", "4d", 0, 0.1694, 0.318], ["Te", "2b", 0, 0.5, 0.8137], ["Te", "4d", 0, 0.1832, 0.7687]], "relaxed_in": "r²SCAN", "starting_structure": "a calculated one from the Alexandria database"}, "values": {"band_gap_eV": 0.0, "band_gap_with_spin_orbit_eV": null}, "measured": ["Measured on PdTe (P63/mmc): band gap 0 eV (a metal, no gap).", "Measured on PdTe (NiAs type, P63/mmc): band gap 0 eV (a metal, no gap)."], "ground_state": {"method": "r²SCAN", "program": "dft", "energy_above_hull_meV_per_atom": 84, "band_gap_eV": 0.0, "band_gap_with_spin_orbit_eV": 0.0, "magnetic_order": "none"}, "notes_on_the_results": {"notes": ["HSE06 with spin–orbit coupling wasn't run, since so plain a metal would have no gap with it either.", "The remaining notes are on the crystal's structure and ground state.", "Another structure of this formula, a measured one (COD 1538227) in space group P6_3/mmc, lies 61 meV per atom below the crystal."]}, "run_times": {"this_property": ["HSE06 single point with band energies (6 atoms, 135 k-points, bands at 10 k-points): 29 s on 16 vCPUs (AMD EPYC).", "HSE06 single point (6 atoms, 135 k-points): 18 s on 16 vCPUs (AMD EPYC).", "Together these used 13 vCPU-minutes."]}}